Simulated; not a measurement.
{"formula": "RbCu4S3", "space_group": "P4/mmm", "property": "relaxed structure and formation energy", "method": {"name": "r²SCAN", "program": "dft", "known_error": "On compounds other than oxides and halides in our tests, it missed measured formation enthalpies by 0.06 eV per atom and volumes by 1.6% on average. Its competing phases and elements may have used one too. Put on one zero, their energies agreed within 0.13 meV per atom in nine of ten, but about one magnetic run in fifty ended in another state."}, "notes": ["A learned potential took the relaxation's first steps, and DFT finished it. No distortion of lower symmetry was looked for, except any that an order of spins or orbitals brings, so the crystal may be unstable against one.", "The hull is built from a list of measured and predicted phases of these elements, in the same method. Most of those were relaxed by a learned potential and then loosely by DFT, which in a few left the potential's cell as it was.", "In our tests the cohesive energies of 22 transition metals missed by 0.4 eV per atom on average, and a compound carries its elements' errors in proportion.", "The states at the Fermi level are averaged over about 0.1 eV.", "A label such as S1 counts that element's sites, in the structure's order.", "The formation energy is relative to bcc Rb, fcc Cu and orthorhombic S₈.", "Our list of phases has no other structure of this formula, so none was compared."], "structure": {"cell": {"a": 3.892, "c": 9.483}, "sites": [["Rb", "1a", 0, 0, 0], ["Cu", "4i", 0, 0.5, 0.3454], ["S", "1b", 0, 0, 0.5], ["S", "2h", 0.5, 0.5, 0.2169]], "relaxed_in": "r²SCAN", "before_relaxation": {"source": "a calculated one from the Materials Project", "space_group": "P4/mmm", "cell": {"a": 3.875, "c": 9.497}, "sites": [["Rb", "1a", 0, 0, 0], ["Cu", "4i", 0, 0.5, 0.3426], ["S", "1b", 0, 0, 0.5], ["S", "2h", 0.5, 0.5, 0.2143]]}}, "values": {"formation_energy_eV_per_atom": -0.524, "energy_above_hull_meV_per_atom": 10, "cohesive_energy_eV_per_atom": 3.67, "band_gap_eV": 0.0, "states_at_fermi_level_per_eV_per_atom": 0.46, "unenhanced_sommerfeld_coefficient_mJ_per_K2_per_mol_of_atoms": 1.1, "density_g_per_cm3": 5.04, "volume_Å3_per_atom": 17.95, "magnetic_order": "none", "dimensions_of_bonding": 3, "is_polar": false, "nearest_neighbours_Å": {"Cu–S": 2.3, "Rb–S": 3.44}, "neighbours": {"Rb": "8 S at 3.44 Å [RbS₈ cube]", "Cu": "4 S (2 at 2.30 and 2 at 2.44 Å) and 5 Cu (4 at 2.75 and 1 at 2.93 Å) [CuS₄ tetrahedron, angles 106 to 116°]", "S1": "8 Cu at 2.44 Å", "S2": "4 Cu at 2.30 Å and 4 Rb at 3.44 Å"}, "shortest_distances_of_other_pairs_Å": {"Rb–Cu": 3.81, "Rb–Rb": 3.89}, "lowest_mixture_of_other_formulas": [{"formula": "RbCu3S2", "space_group": "P-3m1", "share_of_atoms": 0.5, "formation_energy_eV_per_atom": -0.607, "structure_is_by_analogy": true}, {"formula": "RbCu3S3", "space_group": "Pm-3n", "share_of_atoms": 0.292, "formation_energy_eV_per_atom": -0.599, "structure_is_from": "Alexandria"}, {"formula": "Cu3S2", "space_group": "P-42_1m", "share_of_atoms": 0.208, "formation_energy_eV_per_atom": -0.267, "structure_is_by_analogy": true}], "energy_above_that_mixture_meV_per_atom": 10}, "measured": ["Measured: density 4.975 g/cm³ (tetragonal, X-ray density)."], "notes_on_the_results": {"notes": ["The relaxed crystal is itself among the listed phases, one from the Materials Project, and the Materials Project or the COD lists a sample in its space group.", "No lower state came from starting with parallel spins."]}, "run_times": {"relaxation_and_ground_state": ["r²SCAN single point, 5 runs (8 atoms): from 9 s (256 k-points, light settings) to 17 s (256 k-points, spin-polarised, light settings) on 4 vCPUs, summing to 72 s.", "r²SCAN relaxation (8 atoms, 256 k-points, 4 steps): 18 s on 4 vCPUs (AMD EPYC).", "r²SCAN single point with band energies (8 atoms, 294 k-points, bands at 160 k-points): 17 s on 4 vCPUs (AMD EPYC).", "Together these used 7.1 vCPU-minutes."]}}